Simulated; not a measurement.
{"title": "Electromigration: the electrons' wind on Nb as it jumps into a vacancy of Nb", "method": "Plane-wave PAW DFT, at 570 eV with a Fermi–Dirac smearing of 0.1 eV and no spin–orbit coupling, in a cell of 64 sites at the cold lattice. r²SCAN relaxed this named jump's ends, from shaken starts, and its path, by a nudged elastic band of five images, and searched its start and top for lower electronic states. Other routes through the crystal weren't searched here. On a spline through that band, and with no further relaxation, 9 images (half of them by symmetry) gave self-consistent Hamiltonians on 5×5×5 k-points, which the program projected on s, p and d orbitals on 2×2×2. The highest energy is that of a parabola through the top three. The wind is from our own script, and not from that program. It sets each Hamiltonian into the infinite crystal, solves for the scattered waves at the Fermi level (broadened by 0.06 eV) to all orders, fills them as a current would with one relaxation time for all, and sums their work on the atom and its yielding neighbours. Between images it interpolates the Hamiltonians by a cubic, and takes more points of that wherever the force peaks. PBEsol, RPBE and LAK take the same path, scaled to each one's own volume of the crystal, and start from the same spin state. This is a jump in the bulk, whereas atoms in a thin line mostly move along its boundaries and faces. LAK's energies aren't given.", "our tests": "From cells of 64 sites to ones of 108 or 125, r²SCAN's K changed by 1 to 11% for the own atoms of Al, Cu and Mo, by 9 µΩ·cm (over half of a value near zero) for Rh's, and by 40% for Ni in NiAl. From about 100 sites to twice as many, it changed by 7% for that jump and by 4% for one of Al in CuAl2. Twice as many images changed it by 2% or less for Mn in Cu and Nb in Al3Nb, by 3 and 12 µΩ·cm (17% and nearly all, of values near zero) for Ir in IrAl and Rh in RhSi, and by 6 to 48% for Co in Cu, Rh, Ir, W and Co2Si, whose electronic state seems to switch on the way. A band of 11 images changed it by at most 5% in five crooked jumps, and twice the broadening raised Mo's by 11%. On unrelaxed jumps in PBEsol, a rough second route through the program's own linear response gave the force at the top within about 15% in Cu and Al and 35% in Mo. The single relaxation time is untested, and matters most where electrons and holes nearly cancel.", "lab check": "This method missed its lab check. Against 14 firmly measured effective charges times resistivities, nearly all in noble or simple metals, the main method had the wrong sign in 1 (sodium, whose cold cell distorted), and erred by a factor of 1.7 on average, with a wrong sign counted as tenfold. Against 14 less certain ones it had the wrong sign in 4, and the factor was 3.3. In transition metals its sign was wrong in 3 of 4. Most measurements include the direct force, and laboratories differ severalfold. We found none for Ru, Mo, Rh, Ir, W or a compound.", "host": {"formula": "Nb", "structure": "bcc", "space group": "Im-3m (229)", "a, b and c in r²SCAN, Å": [3.304, 3.304, 3.304]}, "jump": {"sites": "from the Nb site to another", "length, Å": 2.86, "in units of a, b and c": [0.5, 0.5, 0.5]}, "result": {"about": "K is the current's work over the whole jump, divided by the jump's length, the charge e and the current density. It's negative where the atom is pushed along the electrons' flow, towards the anode, and K over the metal's resistivity is the wind's part of this jump's effective charge Z*. The field's direct force isn't in it. An element's measured Z* combines all the jumps that carry it through the crystal, and a solute's also has the flow of vacancies around it.", "the wind's coefficient K, in µΩ·cm, for a current along the jump": {"r²SCAN": 124, "PBEsol": 114, "RPBE": 122, "LAK": 139}, "K with the Fermi level 0.05 eV lower and higher, in r²SCAN": [118, 129], "direction": "As calculated, with the current along the jump, the wind pushes it against the electrons' flow in each method, and their range is 20% of their mean. K's real sign may be the opposite, since this method often had the wrong sign against the few, uncertain measurements in transition metals. This record's doubts may reach the sign too.", "the size of its mean force at 10 MA/cm², in r²SCAN, eV/µm": 0.12, "the highest energy over the start, with no current, eV": {"r²SCAN": 0.63, "PBEsol": 0.6, "RPBE": 0.58}, "rates": {"about": "The common logarithm of (kT/h) exp(−E/kT), per second, for this jump once the vacancy is there, with the highest energy as E. The prefactor is assumed, so it may be a power of ten or two off. In our tests, larger cells changed such barriers by up to 7%, or by up to about 2.5 powers of ten at 105 °C.", "105 °C": {"r²SCAN": 4.5, "PBEsol": 4.9, "RPBE": 5.2}, "400 °C": {"r²SCAN": 8.4, "PBEsol": 8.7, "RPBE": 8.8}}}, "along the path, in r²SCAN": {"the atom's progress along the jump at each image, Å": [0.14, 0.41, 0.74, 1.09, 1.43, 1.77, 2.13, 2.45, 2.72], "energy at each image, eV": [0.0, 0.08, 0.29, 0.52, 0.63, 0.52, 0.29, 0.08, 0.0], "K in each stretch between images, µΩ·cm": [63, 55, 142, 272, 272, 141, 55, 65], "its nearest atoms in r²SCAN, Å": {"at the start": ["3 Nb at 2.86", "3 Nb at 2.90", "1 Nb at 3.00", "3 Nb at 3.14", "3 Nb at 3.36"], "at the top": ["3 Nb at 2.80", "3 Nb at 2.81"]}, "the whole defect's resistivity, µΩ·cm per at.%": {"by our script, with Ziman's formula, along the jump": {"at the start": 6.3, "at the middle image": 8.43}, "at the start, as a mean over directions": {"by that formula": 6.29, "by the program's own solver, in r²SCAN": 5.77}}}, "series": ["The electrons' wind on the host atoms in conductors for wiring", "The electrons' wind on atoms that jump 2.86 Å into a vacancy of Nb"], "structures, in r²SCAN": {"crystal": {"primitive vectors, Å": [[-1.6522, 1.6522, 1.6522], [1.6522, -1.6522, 1.6522], [1.6522, 1.6522, -1.6522]], "atoms, Å": ["Nb 0 0 0"], "supercell, in primitive vectors": [[4, 0, 0], [0, 4, 0], [0, 0, 4]]}, "the jump's two sites, Å": [[0.0, 0.0, 0.0], [1.6522, 1.6522, 1.6522]], "the atom and its nearest at the start, from its first site": ["Nb 0.082 0.082 0.083", "Nb 1.654 -1.714 1.653", "Nb -1.718 1.654 1.652", "Nb 1.653 1.652 -1.717", "Nb -1.641 -1.64 1.655", "Nb -1.641 1.651 -1.642", "Nb 1.654 -1.64 -1.642", "Nb -1.652 -1.652 -1.652", "Nb 0.081 0.081 3.224", "Nb 3.224 0.083 0.085", "Nb 0.082 3.225 0.083", "Nb -3.276 -0.007 -0.009", "Nb -0.005 -3.277 -0.007", "Nb -0.009 -0.008 -3.279", "Nb 0.08 3.224 3.222", "Nb 3.226 0.08 3.225", "Nb 3.226 3.226 0.08"], "the atom and its nearest at the top, from its first site": ["Nb 0.826 0.825 0.826", "Nb 1.662 -1.718 1.661", "Nb 3.37 -0.009 -0.007", "Nb -1.718 1.661 1.659", "Nb -0.01 3.369 -0.009", "Nb 1.66 1.66 -1.72", "Nb -0.008 -0.008 3.373", "Nb 1.619 -1.574 -1.575", "Nb -1.575 -1.574 1.616", "Nb 3.227 3.226 0.036", "Nb 0.033 3.226 3.228", "Nb 3.228 0.033 3.23", "Nb -1.576 1.62 -1.578", "Nb -1.572 -1.573 -1.566", "Nb 3.224 3.225 3.218", "Nb 0.025 -3.313 0.022", "Nb 1.627 4.965 1.63", "Nb 0.021 0.022 -3.313", "Nb 1.631 1.631 4.965", "Nb -3.316 0.024 0.022", "Nb 4.968 1.629 1.63"]}, "run_times": ["r²SCAN relaxation of the perfect crystal (1 atoms): 4 s on 8 vCPUs (AMD EPYC).", "r²SCAN relaxations and nudged elastic band in the DFT code (63 atoms): 3,397 s on 16 vCPUs (AMD EPYC).", "r²SCAN single points along a jump, with their models in local orbitals, in the DFT code (63 atoms): 1,635 s on 16 vCPUs (Intel Xeon).", "PBEsol stresses of the perfect crystal, for its volume, in the DFT code (1 atoms): 7 s on 8 vCPUs (AMD EPYC).", "PBEsol single points along a jump, with their models in local orbitals, in the DFT code (63 atoms): 2,186 s on 16 vCPUs (Intel Xeon).", "RPBE stresses of the perfect crystal, for its volume, in the DFT code (1 atoms): 7 s on 8 vCPUs (AMD EPYC).", "RPBE single points along a jump, with their models in local orbitals, in the DFT code (63 atoms): 1,479 s on 16 vCPUs (Intel Xeon).", "LAK stresses of the perfect crystal, for its volume, in the DFT code (1 atoms): 10 s on 8 vCPUs (AMD EPYC).", "LAK single points along a jump, with their models in local orbitals, in the DFT code (63 atoms): 1,041 s on 16 vCPUs (AMD EPYC).", "r²SCAN residual resistivity in the DFT code (63 atoms): 117 s on 16 vCPUs (AMD EPYC)."]}